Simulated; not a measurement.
{"material": "amorphous Sb₅₅Ga₁₁Se₁₈Te₁₆", "nominal_atomic_percent": {"Ga": 11.0, "Sb": 55.0, "Se": 18.0, "Te": 16.0}, "how_its_cells_were_made": "A learned potential (a NEP) cooled 6 melts of about 100 atoms (starting temperature 1200 K) at 0.7 to 2.1 K/ps, under 0.3 GPa, and another, PET-MAD, annealed them. VASP, in r²SCAN+rVV10 without spin, then relaxed each glass's atoms and volume at 0 K. The melts were cooled under a load, which was chosen to bring six trial glasses near their measured densities. So fast a quench leaves more disorder than a real glass has, and the composition may really crystallise or unmix.", "cell": "Number 5 of 6. One cell's values scatter about the glass's.", "atoms_in_the_cell": {"Ga": 11, "Sb": 55, "Se": 18, "Te": 16}, "structure": {"method": "A learned potential's quench, last relaxed in r²SCAN+rVV10 by our DFT code.", "cubic_cell_side_angstrom": 14.604, "positions_angstrom": {"Ga": [[11.95, 9.21, 8.02], [13.63, 11.9, 10.61], [12.29, 0.98, 9.63], [11.67, 3.25, 12.87], [9.47, 11.19, 14.16], [10.38, 9.94, 11.32], [11.64, 14.25, 13.16], [4.31, 11.03, 8.7], [7.44, 9.07, 10.77], [13.01, 11.02, 14.55], [8.88, 1.38, 11.5]], "Sb": [[2.42, 3.51, 9.87], [2.85, 11.96, 0.12], [1.78, 7.83, 7.35], [4.81, 12.95, 6.84], [2.88, 0.47, 12.71], [5.54, 3.83, 13.13], [0.07, 12.5, 3.21], [3.58, 9.99, 12.72], [2.35, 13.35, 10.41], [6.58, 10.78, 4.78], [4.95, 1.79, 11.22], [7.53, 8.06, 3.85], [2.74, 4.47, 5.99], [5.86, 10.2, 0.07], [13.47, 0.16, 4.74], [4.05, 8.89, 5.88], [6.87, 14.38, 11.97], [6.75, 1.82, 0.19], [4.54, 14.49, 3.01], [4.17, 7.35, 9.85], [3.19, 5.6, 13.69], [0.54, 3.55, 7.66], [3.66, 0.47, 8.45], [1.27, 3.56, 14.29], [12.45, 6.78, 5.5], [8.16, 1.04, 7.64], [11.08, 3.54, 6.71], [8.4, 11.1, 7.09], [4.15, 2.22, 1.33], [6.02, 6.97, 1.58], [5.6, 4.88, 9.19], [6.02, 2.47, 6.38], [11.13, 10.31, 4.1], [1.57, 10.64, 8.19], [1.17, 0.75, 6.94], [1.95, 6.04, 11.14], [2.79, 1.77, 4.81], [0.75, 2.19, 11.81], [7.85, 3.08, 2.54], [10.83, 4.88, 9.27], [13.51, 4.21, 4.74], [8.14, 12.52, 3.02], [9.84, 5.68, 2.82], [4.3, 10.92, 2.4], [7.34, 5.32, 11.49], [5.79, 6.58, 5.6], [8.31, 4.22, 5.84], [7.02, 0.84, 4.2], [0.25, 8.24, 4.92], [7.66, 6.31, 7.75], [14.14, 5.78, 0.37], [5.34, 4.35, 3.03], [12.07, 3.75, 2.27], [0.47, 1.88, 3.07], [5.56, 13.16, 0.35]], "Se": [[13.58, 12.73, 12.93], [9.68, 13.55, 14.36], [4.56, 11.87, 11.07], [12.77, 1.54, 14.08], [6.35, 9.53, 8.62], [8.29, 11.09, 11.92], [11.26, 9.6, 13.59], [10.66, 14.39, 10.94], [0.6, 10.13, 10.67], [14.13, 13.98, 9.42], [9.5, 7.89, 10.51], [5.85, 7.6, 11.97], [8.7, 10.31, 1.66], [9.31, 3.03, 13.12], [12.61, 3.27, 10.48], [11.55, 1.09, 7.37], [11.5, 11.12, 9.54], [8.51, 2.78, 9.56]], "Te": [[10.0, 12.86, 5.26], [1.19, 14.3, 1.34], [0.73, 7.93, 13.5], [11.94, 7.65, 2.67], [3.34, 8.31, 3.2], [12.08, 12.38, 2.0], [7.04, 13.59, 9.21], [13.02, 6.88, 8.69], [9.83, 8.73, 6.47], [11.11, 1.33, 3.39], [8.56, 6.38, 0.38], [0.38, 9.74, 1.05], [11.92, 5.78, 13.33], [1.33, 5.52, 3.75], [13.32, 10.58, 6.11], [2.45, 12.14, 5.46]]}}, "density": {"method": "The volume that VASP's r²SCAN+rVV10 gave after the learned potential's quench.", "known_error": "It was about 4% under the measured density in 32 chalcogenide glasses and films.", "g_per_cm3": 5.83}, "thermal_conductivity": {"method": "Calculated by the harmonic theory of Allen and Feldman, in r²SCAN+rVV10 without spin, by our plane-wave PAW DFT code. That relaxed the cell's atoms again at its volume, to 0.003 eV/Å, and found its force constants by perturbation theory, at 420 eV and Γ. They were interpolated to 4×4×4 wavevectors. The long-ranged forces of the Born charges are left out in this cell, where the filled and empty levels at that k-point, which may be a defect's, lie within 0.5 eV, and the levels there are smeared by 0.05 eV. A mode's diffusivity sums its couplings to the others by the heat flux, and we gave that sum's delta function a Gaussian's standard deviation of 0.33 meV, which is four spacings of the lower half of the modes. The modes have Bose–Einstein statistics, and the structure is frozen at every temperature. Anharmonicity, the long free paths of sound waves, any electrons' heat and a film's interfaces are left out.", "known_error": "It usually reads low, and it failed its check on changes. For about 35 chalcogenide glasses and films at room temperature, it gave a median of about 0.75 of the measured value, and 0.6 to 1.15 for eight in ten. Most bulk selenides read about 0.7, as did Ge₂Sb₂Te₅, the best-measured film, while one laboratory's films and two Te-rich glasses mostly read high. It followed the changes among bulk Ge–Ga–Se glasses, but among like tellurides it did worse than assuming none. Other temperatures are unchecked, and many such glasses soften or crystallise below 600 K.", "at_300_k_w_per_m_k": 0.157, "along_x_y_and_z_at_300_k_w_per_m_k": [0.157, 0.157, 0.156], "by_temperature_w_per_m_k": {"100 K": 0.146, "150 K": 0.152, "200 K": 0.155, "250 K": 0.156, "300 K": 0.157, "400 K": 0.157, "500 K": 0.158, "600 K": 0.158}}, "notes_on_the_results": {"remarks": ["1 of the 6 melts showed Bragg peaks at first, and ended amorphous only when cooled again, faster."]}, "run_times": ["r²SCAN+rVV10 relaxation, perturbation theory and Allen–Feldman sums in our DFT code (100 atoms): 3,594 s on 16 vCPUs (AMD EPYC)."]}